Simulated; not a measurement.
{"formula": "Co2HfIn", "space_group": "P4/mmm", "property": "Bader charges", "method": {"name": "r²SCAN, with Bader's analysis of the density", "program": "our DFT code", "known_error": "In our tests on over 100 crystals, our DFT code's and VASP's mean charges of an element differed by 0.01 e in the median, and by about 0.3 e at most, in perchlorates, where our DFT code's match a calculation with all the electrons."}, "notes": ["A Bader charge is not an oxidation state: in a salt it's usually smaller, and in an alloy it also counts how the atoms share the space.", "Our own script averages the atoms' charges, and gives any maximum of the density on a bond between two like atoms of a non-metal or metalloid to those atoms.", "Electrons between the atoms, as in an electride, count as an atom's unless the density has a maximum there.", "The values leave out spin–orbit coupling.", "The remaining notes are on the crystal's structure and ground state.", "r²SCAN puts the magnetic metals Cr, Fe and Co too low in energy beside many of their compounds, so one that has been made can seem unstable, most of all where that element is among its competing phases.", "r²SCAN can give a metal moments that are too large, or that the real one lacks, and can choose the wrong order."], "values": {"mean_charges_e": {"Co": -0.77, "Hf": 1.43, "In": 0.11}, "mean_basin_volumes_Å3": {"Co": 15.6, "Hf": 13.4, "In": 18.1}}, "structure": {"cell": {"a": 3.159, "c": 6.28}, "sites": [["Co", "2g", 0, 0, 0.2365], ["Hf", "1c", 0.5, 0.5, 0], ["In", "1d", 0.5, 0.5, 0.5]], "relaxed_in": "r²SCAN", "starting_structure": "a calculated one from the Alexandria database"}, "ground_state": {"method": "r²SCAN", "program": "our DFT code", "energy_above_hull_meV_per_atom": 92, "magnetic_order": "antiferromagnetic"}, "notes_on_the_results": {"notes": ["The remaining notes are on the crystal's structure and ground state.", "The crystal lies 92 meV per atom above another structure of this formula, one from the Materials Project in space group Fm-3m."]}, "run_times": {"this_property": ["Our DFT code, r²SCAN single point with Bader charges (8 atoms, 1,734 k-points, spin-polarised): 50 s on 16 vCPUs (Intel Xeon)."]}}